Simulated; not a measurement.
{"series": "A molecule breaks one of a surface atom's bonds (the etchant: HF; the surface: β-Si₃N₄(0001) with 6.0 NH₂ and 6.0 NH per nm²; the site: 1; the bond: to *N (a back bond); the atom's end groups: F₃; the atom's bonds to the solid: 1; the earlier steps: 2 × HF; the reacting element: Ti)", "what_changes": "the proton's relay", "about": "These values are gathered from the members' own records, and the series may have further members that aren't given here. A pair of members is compared in the methods that have both. The methods disagree on it if two put it in opposite orders, each by more than any stated margin, and it's otherwise too close to tell if one is within that margin. Signs are counted likewise. A percentage is null where the mean size is within the margin. Agreement between methods doesn't show that they're right.", "quantities": [{"quantity": "the barrier from the lowest earlier minimum on the surface to the saddle, in eV", "methods_and_checks": ["Plane-wave PAW DFT on slabs in VASP 6.6.1, with no zero-point terms. A learned potential proposed the structures, r²SCAN+rVV10 converged them, and any other method is a single point on those. Where 17 saddles from the same search were set against experiments, mostly for small molecules on silicon and metals, r²SCAN+rVV10's energy from the gas was off by 0.38 eV on average (70% of their mean size), and too low in 16. Against seven measured activation energies of eliminations from silanes, halodisilanes and germanes in the gas, r²SCAN+rVV10 with zero-point terms was off by 0.18 eV on average (8%), and missed our mark on the changes between like reactions (0.28 eV off, or about 100% of their mean size). On those molecules ωB97M-V (7%) and CCSD(T) (5%) met our marks. The highest step of one atom's removal didn't predict the measured activation energies of eight whole etches of Si and SiO₂, and missed our mark. Three of those, all by halogens or their atoms, had a stage for which no path to a stable product was found, and the other five were off by 0.8 eV on average (about 80%). These checks, and any counts of repeated searches, are from calculations in our DFT code, another code. The quickest 26 of 28 steps that were searched afresh in both codes had the same sort of outcome, though in one a search found only a part of the path. Their r²SCAN+rVV10 barriers and other energies differed by a mean 0.018 eV (under 2%), and by at most 0.05 eV but for two reaction energies (0.13 and 0.28 eV), whose searches probably found different products. The other 2 weren't compared. RPBE has no dispersion term, so can put a state that dispersion binds, as it does a large adsorbed molecule, far too high. The methods' agreement is therefore also counted without it. A value “on a cluster” is a hybrid's on the slab, corrected to the named method on a cluster that is cut from it, and so isn't independent of that hybrid's."]}, {"quantity": "the largest rise on the whole way from the reactants to the products, any desorption included, in eV", "methods_and_checks": ["Plane-wave PAW DFT on slabs in VASP 6.6.1, with no zero-point terms. A learned potential proposed the structures, r²SCAN+rVV10 converged them, and any other method is a single point on those. Where 17 saddles from the same search were set against experiments, mostly for small molecules on silicon and metals, r²SCAN+rVV10's energy from the gas was off by 0.38 eV on average (70% of their mean size), and too low in 16. Against seven measured activation energies of eliminations from silanes, halodisilanes and germanes in the gas, r²SCAN+rVV10 with zero-point terms was off by 0.18 eV on average (8%), and missed our mark on the changes between like reactions (0.28 eV off, or about 100% of their mean size). On those molecules ωB97M-V (7%) and CCSD(T) (5%) met our marks. The highest step of one atom's removal didn't predict the measured activation energies of eight whole etches of Si and SiO₂, and missed our mark. Three of those, all by halogens or their atoms, had a stage for which no path to a stable product was found, and the other five were off by 0.8 eV on average (about 80%). These checks, and any counts of repeated searches, are from calculations in our DFT code, another code. The quickest 26 of 28 steps that were searched afresh in both codes had the same sort of outcome, though in one a search found only a part of the path. Their r²SCAN+rVV10 barriers and other energies differed by a mean 0.018 eV (under 2%), and by at most 0.05 eV but for two reaction energies (0.13 and 0.28 eV), whose searches probably found different products. The other 2 weren't compared. RPBE has no dispersion term, so can put a state that dispersion binds, as it does a large adsorbed molecule, far too high. The methods' agreement is therefore also counted without it. A value “on a cluster” is a hybrid's on the slab, corrected to the named method on a cluster that is cut from it, and so isn't independent of that hybrid's."]}, {"quantity": "the saddle's energy from the gas, in eV", "methods_and_checks": ["Plane-wave PAW DFT on slabs in VASP 6.6.1, with no zero-point terms. A learned potential proposed the structures, r²SCAN+rVV10 converged them, and any other method is a single point on those. Where 17 saddles from the same search were set against experiments, mostly for small molecules on silicon and metals, r²SCAN+rVV10's energy from the gas was off by 0.38 eV on average (70% of their mean size), and too low in 16. Against seven measured activation energies of eliminations from silanes, halodisilanes and germanes in the gas, r²SCAN+rVV10 with zero-point terms was off by 0.18 eV on average (8%), and missed our mark on the changes between like reactions (0.28 eV off, or about 100% of their mean size). On those molecules ωB97M-V (7%) and CCSD(T) (5%) met our marks. The highest step of one atom's removal didn't predict the measured activation energies of eight whole etches of Si and SiO₂, and missed our mark. Three of those, all by halogens or their atoms, had a stage for which no path to a stable product was found, and the other five were off by 0.8 eV on average (about 80%). These checks, and any counts of repeated searches, are from calculations in our DFT code, another code. The quickest 26 of 28 steps that were searched afresh in both codes had the same sort of outcome, though in one a search found only a part of the path. Their r²SCAN+rVV10 barriers and other energies differed by a mean 0.018 eV (under 2%), and by at most 0.05 eV but for two reaction energies (0.13 and 0.28 eV), whose searches probably found different products. The other 2 weren't compared. RPBE has no dispersion term, so can put a state that dispersion binds, as it does a large adsorbed molecule, far too high. The methods' agreement is therefore also counted without it. A value “on a cluster” is a hybrid's on the slab, corrected to the named method on a cluster that is cut from it, and so isn't independent of that hybrid's."]}, {"quantity": "the adsorption energy, in eV", "methods_and_checks": ["Plane-wave PAW DFT on slabs in VASP 6.6.1, with no zero-point terms. A learned potential proposed the structures, r²SCAN+rVV10 converged them, and any other method is a single point on those. Where 17 saddles from the same search were set against experiments, mostly for small molecules on silicon and metals, r²SCAN+rVV10's energy from the gas was off by 0.38 eV on average (70% of their mean size), and too low in 16. Against seven measured activation energies of eliminations from silanes, halodisilanes and germanes in the gas, r²SCAN+rVV10 with zero-point terms was off by 0.18 eV on average (8%), and missed our mark on the changes between like reactions (0.28 eV off, or about 100% of their mean size). On those molecules ωB97M-V (7%) and CCSD(T) (5%) met our marks. The highest step of one atom's removal didn't predict the measured activation energies of eight whole etches of Si and SiO₂, and missed our mark. Three of those, all by halogens or their atoms, had a stage for which no path to a stable product was found, and the other five were off by 0.8 eV on average (about 80%). These checks, and any counts of repeated searches, are from calculations in our DFT code, another code. The quickest 26 of 28 steps that were searched afresh in both codes had the same sort of outcome, though in one a search found only a part of the path. Their r²SCAN+rVV10 barriers and other energies differed by a mean 0.018 eV (under 2%), and by at most 0.05 eV but for two reaction energies (0.13 and 0.28 eV), whose searches probably found different products. The other 2 weren't compared. RPBE has no dispersion term, so can put a state that dispersion binds, as it does a large adsorbed molecule, far too high. The methods' agreement is therefore also counted without it. A value “on a cluster” is a hybrid's on the slab, corrected to the named method on a cluster that is cut from it, and so isn't independent of that hybrid's."]}, {"quantity": "the reaction energy, in eV"}]}